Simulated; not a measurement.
{"formula": "Mn3NiIr4", "space_group": "Pmmm", "property": "orbital make-up of the electronic states", "method": {"name": "r²SCAN, with Löwdin's projections of the states", "program": "our DFT code", "known_error": "In our tests on 61 crystals, our DFT code and VASP agreed within 0.05 eV on a centre and 1 point on a share nine times in ten, but another choice of orbitals often changes a share by 10 to 60% of itself, and typically moves a centre by 0.1 eV, or by 0.3 for an early metal's d and 0.7 for a metal's p."}, "notes": ["Our DFT code projects the states on free atoms' orbitals, made orthogonal by Löwdin's method, and our own script averages over energy, so counts and shares are approximate.", "A shell's centre is the mean energy of the middle 80% of its filled states, over all its element's atoms, and its marks are the means around their 10% and 90% points. Its count includes its share of the bonds, so a formally empty shell has one too.", "Energies are from the Fermi level, and states are counted down to −12 eV. A shell may have gaps between its marks, so its centre is a mean and needn't be a level. Weight in a distant band can pull a mark far out, and the centre too.", "Densities of states are of both spins, and are converged to about 5%, except beside narrow peaks and in dips. Those at the Fermi level are averaged over about 0.1 eV, so beside a steep edge they take in its tail.", "The rest of the states lies in shells that aren't named, such as most elements' outer s, or in no orbital, as between the atoms. Most metals' empty p shells aren't projected on, so their neighbours' counts and shares take in part of that weight.", "These states are calculated without spin–orbit coupling, which would split Ir 5d.", "The remaining notes are on the crystal's structure and ground state.", "r²SCAN can give a metal moments that are too large, or that the real one lacks, and can choose the wrong order.", "r²SCAN's large moments on Mn made several metals' volumes over 5% too large in our tests."], "structure": {"cell": {"a": 3.603, "b": 3.833, "c": 7.683}, "sites": [["Mn", "1a", 0, 0, 0], ["Mn", "2r", 0, 0.5, 0.2548], ["Ni", "1c", 0, 0, 0.5], ["Ir", "1f", 0.5, 0.5, 0], ["Ir", "1h", 0.5, 0.5, 0.5], ["Ir", "2s", 0.5, 0, 0.2521]], "relaxed_in": "r²SCAN", "starting_structure": "a calculated one from the Alexandria database"}, "values": {"filled_shells": {"Mn 3d": {"electrons_per_atom": 5.6, "centre_eV": -3.03, "lower_mark_eV": -5.3, "upper_mark_eV": -1.1}, "Ni 3d": {"electrons_per_atom": 8.7, "centre_eV": -2.06, "lower_mark_eV": -4.3, "upper_mark_eV": -0.7}, "Ir 5d": {"electrons_per_atom": 8.0, "centre_eV": -3.41, "lower_mark_eV": -5.8, "upper_mark_eV": -0.9}}, "states_at_the_fermi_level_per_eV_per_atom": 0.58, "mean_states_per_eV_per_atom_in_ranges_from_the_fermi_level": {"−1.5 to 0 eV": 1.13, "−0.3 to 0 eV": 0.62, "0 to 0.3 eV": 0.59, "0 to 1.5 eV": 0.6}, "shares_at_the_fermi_level_percent": {"Ir 5d": 51, "Mn 3d": 21, "Ni 3d": 13, "the rest": 14}, "states_at_the_fermi_level_per_eV_per_atom_of_its_element": {"Mn 3d": 0.33, "Ni 3d": 0.61, "Ir 5d": 0.59}}, "ground_state": {"method": "r²SCAN", "program": "our DFT code", "energy_above_hull_meV_per_atom": 15, "magnetic_order": "ferrimagnetic"}, "notes_on_the_results": {"notes": ["Within 1.5 eV of the Fermi level the density of states, per eV and atom and averaged over about 0.1 eV, is highest (1.58) at −1.20 eV. Within 1.5 eV of the Fermi level it is lowest (0.35) at +1.10 eV."]}, "run_times": {"this_property": ["Our DFT code, r²SCAN single point with density of states (8 atoms, 450 k-points, 2,754-point k-mesh for the density of states, spin-polarised): 51 s on 16 vCPUs (AMD EPYC)."]}}